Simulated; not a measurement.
{"formula": "InAlN2", "space_group": "Pna2_1", "property": "point defect", "of": {"defect": "interstitial H"}, "method": {"name": "HSE06 supercell at one k-point, with the atoms held where r²SCAN left them after a search in PBEsol, and corrected for its size", "program": "VASP 6.6.1, with our DFT code for the band gap and the permittivities, and pydefect 0.10.1 for the correction", "known_error": "Hydrogen's levels were 0.09 eV from measured ones on average in eight semiconductors."}, "notes": ["Charges from +1 to −1 were calculated, in a supercell of 64 atoms whose images lie 10.3 Å apart. There, at one mean-value k-point, away from Γ, VASP relaxed twelve defect structures with PBEsol, and then, with r²SCAN, the best at each charge that the defect held. A relaxation stops, often at its first step in the second functional, once it is predicted to gain under 4 meV more in the first or 8 meV in the second, and that gain is counted. One that runs out of steps may have up to 50 meV left. The size correction (after Kumagai and Oba) uses a static permittivity of 9.7 to 11.2 by axis.", "Only its likeliest places were calculated, so a lower one may have been missed. Only the nearest neighbours are listed, so longer bonds may be left out.", "The remaining notes are on the crystal's structure and ground state.", "The gap in r²SCAN is typically 20 to 30% too narrow, by our tests."], "caution": "Some of these results are doubtful; see the notes after them.", "structure": {"cell": {"a": 5.714, "b": 6.646, "c": 5.359}, "sites": [["In", "4a", 0.0908, 0.1235, 0], ["Al", "4a", 0.0761, 0.6256, 0.0028], ["N", "4a", 0.0596, 0.6032, 0.3545], ["N", "4a", 0.1042, 0.147, 0.4061]], "relaxed_in": "r²SCAN", "starting_structure": "a calculated one from the Materials Project"}, "values": {"host_band_gap_eV": 2.78, "stable_charges": [1, 0], "transition_levels": [{"charges": "+1/0", "above_valence_band_eV": 2.75, "below_conduction_band_eV": 0.03, "kind": "shallow donor"}]}, "ground_state": {"method": "r²SCAN", "program": "our DFT code", "energy_above_hull_meV_per_atom": 14, "magnetic_order": "none"}, "notes_on_the_results": {"notes": ["VASP then ran HSE06 on three of the defect's structures and on the perfect cell, with the atoms held. Those are the states that were stable in r²SCAN or might become so, and the hybrid hasn't tested any other charge. The valence-band top is the perfect cell's highest level, moved by r²SCAN's step from its k-point to the true top, and the gap of 2.8 eV is HSE06's by our DFT code.", "As the Fermi level rises through the gap, the defect's charge goes from +1 to 0. (+1/0) is shallow: no deeper state of its electron was found, and a hydrogen-like model with a calculated band mass of 0.23 free-electron masses binds it by roughly 0.03 eV. No negative state was found to be stable in the gap (though the crossing (+1/−1) lies only 0.26 eV inside the conduction band).", "Counting from the valence-band top, the study from r²SCAN's energies, in the same gap, has (+1/0) shallow, about 0.03 eV from the conduction-band bottom by a hydrogen-like model.", "At a charge of +1, it has 1 N at 1.04 Å.", "In HSE06 some of the charge is in a band at a charge of 0, so that state is left out.", "These further numbers aren't settled. A state at a charge of 0 isn't counted, since some of the charge is in a band. If it is counted, then by HSE06's own states, at +1, 0 and −1, (+1/0) lies 0.70 eV inside the conduction band. The energy of so spread an electron depends on the cell. At its one k-point, the perfect crystal's lowest empty level lies 1.11 eV above the conduction-band bottom, and the electron gains up to 0.16 eV by exchange with itself.", "A shallow level's depth isn't the hybrid's own, since the model takes its mass and permittivity from the study in r²SCAN. HSE06 often makes so wide a gap too narrow, by a few tenths of an eV or, in the widest, by over 2 eV, so levels may lie further from one edge or both than is given, and one just inside the true gap may be missed."]}, "run_times": {"this_property": ["Our DFT code, r²SCAN single point (16 atoms, 48 k-points): 12 s on 4 vCPUs (Intel Xeon 6975P-C).", "Our DFT code, HSE06 single point with band energies (16 atoms, 54 k-points, bands at 2 k-points): 54 s on 16 vCPUs (AMD EPYC).", "Our DFT code, r²SCAN single point with band energies (16 atoms, 108 k-points, bands at 4 k-points): 10 s on 4 vCPUs (AMD EPYC 9R45).", "Our DFT code, r²SCAN DFPT Γ-point phonons, permittivity and Born charges with their ground state (16 atoms, 72 k-points, further k-points of its own for the field's response): 5 s on one H100 GPU.", "pydefect, finite-size charge corrections, 15 runs: 1 to 3 s each on 4 vCPUs, summing to 31 s.", "Its runs, timed or not, include those on the perfect crystal, and the semilocal search for the defect's structures."]}}